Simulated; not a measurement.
{"formula": "KRuH2Cl8", "space_group": "P-1", "property": "band gap", "method": {"name": "HSE06, without phonons or spin–orbit coupling", "program": "dft", "known_error": "In our one test on a magnet of a 4d or 5d metal HSE06's gap was about 2 eV wider than the measured one, and in 44 magnetic insulators of 3d metals it missed by 0.7 eV on average."}, "notes": ["Whether the gap is direct is judged in the zone of the magnetic cell, which is twice as large as the crystal's primitive cell and folds its bands.", "The remaining notes are on the crystal's structure and ground state.", "r²SCAN+rVV10 can choose the wrong magnetic order, or give one to a crystal that really has none."], "caution": "The crystal's structure or ground state is in some doubt; see the notes after the results.", "values": {"band_gap_eV": 1.93, "gap_type": "indirect, but nearly direct", "least_direct_gap_eV": 1.95}, "structure": {"cell": {"a": 6.037, "b": 7.418, "c": 6.217, "alpha": 85.5, "beta": 98.32, "gamma": 102.09}, "sites": [["K", "1a", 0, 0, 0], ["Ru", "1e", 0.5, 0.5, 0], ["H", "2i", 0.3712, 0.8028, 0.5934], ["Cl", "2i", 0.2042, 0.8936, 0.5502], ["Cl", "2i", 0.1452, 0.438, 0.8028], ["Cl", "2i", 0.4303, 0.7706, 0.1082], ["Cl", "2i", 0.3515, 0.3396, 0.301]], "relaxed_in": "r²SCAN+rVV10", "starting_structure": "a calculated one from the Alexandria database"}, "ground_state": {"method": "r²SCAN+rVV10", "program": "dft", "energy_above_hull_meV_per_atom": 6, "band_gap_eV": 1.09, "magnetic_order": "antiferromagnetic"}, "notes_on_the_results": {"notes": ["The remaining notes are on the crystal's structure and ground state.", "The crystal's relaxation moved far from the starting structure.", "The crystal's strongest bonds, judged by their lengths, formed layers before its relaxation, and now form a three-dimensional network.", "The ground state leaves out spin–orbit coupling, which is strong on Ru, and can change or remove the moments, and with them the order and any gap."]}, "run_times": {"this_property": ["HSE06 single point with band energies (24 atoms, 18 k-points, bands at 8 k-points, spin-polarised): 72 s on 32 vCPUs (Intel Xeon)."]}}